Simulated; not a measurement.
{"fragment": "CH2CO", "formula": "C2H2O", "face": "Ni(111)", "about": "Part of a network of reactions for the thermal atomic layer deposition of Ni on itself. The slab was cut from the crystal at rev-vdW-DF2's lattice (a = 3.497 Å), and is 6.1 Å thick, with its lowest 50% of atoms held. It's a magnet in rev-vdW-DF2, with up to 0.7 μB on an atom, and the learned potentials that proposed its structures take no spin. In rev-vdW-DF2's tests of this slab with Cl, CO and an adatom, a finer k-mesh than the energies' moved an energy of adsorption by up to 0.01 eV (0.8%), a wider cell (where the site was the same) by 0.007 eV (0.4%), and more held layers by 0.01 eV (0.6%), where the percentages are of those energies' mean size. r²SCAN+rVV10 makes the clean slab a stronger magnet than rev-vdW-DF2 does (0.81 μB an atom against 0.65), and can stand apart on it: counted from CH₄ and H₂, it puts a C atom 0.48 eV higher, against at most 0.13 on the pure metals without spin.", "method": "Plane-wave PAW DFT. rev-vdW-DF2 made the structures and vibrations, from starts that learned potentials proposed, and r²SCAN+rVV10, optB88-vdW and RPBE are single points on those structures. optB88-vdW is close kin to rev-vdW-DF2, so their agreement shows little, and RPBE has no dispersion, so it binds large fragments too weakly. A star marks what is adsorbed. Each fragment is alone in its cell on a clean face, where a film that grows is crowded and rough. Energies are electronic, with no zero-point energy unless they say so. The slab is Ni64, with its lowest 32 atoms held, in a cell of 0.85 nm² by 22.5 Å, with a dipole correction. Its k-mesh is 2×2 shifted for structures and 3×3 shifted for energies, which are extrapolated from a Gaussian smearing of 0.2 eV. Each energy had a search for lower electronic states. rev-vdW-DF2's also tested for a magnet, and the other methods have spin only where it found one. Free molecules and solids were relaxed in rev-vdW-DF2 too, in cells and meshes of their own, and each method has one cutoff for them and the slab. Atoms count as bonded within 1.22 times the sum of their covalent radii plus 0.1 Å, and hollows of different stacking aren't told apart. Wavenumbers are with the slab held still, so by the reduced mass the stretch of a bond to one of its atoms is too low, by up to about half where that atom is much the lighter.", "search": "The learned potential PET-MAD relaxed 112 starts, which were made by docking it at random sites. It then tried 64 changes to the lowest. Another learned potential relaxed 144 more starts. DFT relaxed 5 of the proposed structures.", "known_errors": ["Against 9 binding energies of H, O and small molecules on Ru, Rh and Ir, derived from measurements, the mean absolute error was 0.33 eV (29% of the mean size) in rev-vdW-DF2, 0.49 (43%) in r²SCAN+rVV10, 0.33 (29%) in optB88-vdW and 0.29 (25%) in RPBE. In rev-vdW-DF2, all of them were too strong. RPBE's error is mostly that of NH₃ and two alkanes, which it binds too weakly or not at all. In rev-vdW-DF2, 7 differences between them of over 0.2 eV (0.61 on average) were 25% off, and 100% had the right sign. So rev-vdW-DF2 missed our pass mark (0.2 eV and 25%, with differences under 50% off and 85% right in sign). Trends between faces are barely tested. No measured case had a halogen, a precursor or a large ligand, or was on Mo or a compound.", "A random 75 early fragments were searched again, about three times as hard and from another seed. In rev-vdW-DF2 that found a state over 0.1 eV lower (3% of a mean formation energy) in 6 of them, by at most 0.8 eV. The larger ones among them had had about 50 to 65 starts on PET-MAD, where later ones have 112."], "adsorption_energy_eV": {"reaction": "CH2CO(g) → CH2CO*", "rev-vdW-DF2": -1.4, "r²SCAN+rVV10": -1.65, "optB88-vdW": -1.32, "RPBE": -0.4, "range": "1.25 eV, 105% of their mean size (0.33 eV without RPBE)", "signs": "agree"}, "formation_energy_eV": {"reaction": "2 CH4(g) + H2O(g) → CH2CO* + 4 H2(g)", "rev-vdW-DF2": 2.46, "r²SCAN+rVV10": 2.64, "optB88-vdW": 2.46, "RPBE": 3.55, "range": "1.09 eV, 39% of their mean size (0.18 eV without RPBE)", "signs": "agree"}, "desorption": {"about": "Whole, by detailed balance with an ideal gas, assuming that every collision sticks with no barrier, on 15 sites a nm². It may react sooner. The adsorbate's atoms vibrate harmonically on a rigid slab, with imaginary modes and those under 50 cm⁻¹ raised to that, which understates the entropy of what is loosely bound.", "°C": [200, 300, 400], "rev-vdW-DF2_zero_point_change_on_adsorbing_eV": 0.04, "free_energy_of_adsorption_at_10_Pa_eV": {"rev-vdW-DF2": [-0.1, 0.16, 0.43], "r²SCAN+rVV10": [-0.35, -0.08, 0.18], "optB88-vdW": [-0.02, 0.24, 0.51]}, "log10_rate_constant_per_s": {"rev-vdW-DF2": [3.0, 5.5, 7.2], "r²SCAN+rVV10": [0.4, 3.3, 5.4], "optB88-vdW": [3.8, 6.2, 7.8], "range": [3.4, 2.9, 2.4]}, "unbound_at_this_structure_or_too_weakly_bound_for_a_rate_in": ["RPBE"]}, "in_rev-vdW-DF2": {"bonded": "C to 2 Ni; C to 3 Ni; O to 1 Ni", "bonds_to_the_slab_Å": {"C1–Ni(s)": [2.06, 2.31], "C4–Ni(s)": [1.9, 2.05, 2.3], "O5–Ni(s)": [1.99]}, "own_bonds_Å": {"C1–H2": 1.1, "C1–H3": 1.12, "C1–C4": 1.44, "C4–O5": 1.27}, "bader_charge_e": -0.56, "bader_charges_e": {"C1": -0.2, "H2": 0.07, "H3": 0.04, "C4": 0.54, "O5": -1.02}, "work_function_eV": {"clean": 5.33, "with_it": 5.15}, "d_band_centre_of_the_bonded_atoms_when_clean_eV": -1.46, "moment_of_the_cell_μB": {"clean": 41.45, "with_it": 40.34}, "largest_move_of_a_slab_atom_Å": 0.12, "wavenumbers_cm-1": "118 165 181 271 327 385 558 625 863 927 1005 1343 1409 2767 3007", "poses_and_their_eV_above_it_on_the_structures_mesh": [["C to 2 Ni; C to 3 Ni; O to 1 Ni", 0.0], ["C to 3 Ni; C to 1 Ni", 0.09], ["C to 1 Ni; C to 2 Ni; O to 1 Ni", 0.15], ["C to 1 Ni; C to 3 Ni; O to 2 Ni", 0.16]], "structure_Å": "C1 0.00 0.00 1.85; H2 -0.79 0.05 2.60; H3 0.62 -0.92 1.97; C4 0.73 1.20 1.51; O5 0.64 2.37 2.00; Ni(s) 0.58 -1.33 0.05; Ni(s) -0.66 0.79 0.06; Ni(s) 0.61 3.03 0.12; Ni(s) 1.88 0.87 0.04"}, "run_times": ["a search for a fragment's poses with the learned potential PET-MAD (69 atoms): 278 s on 16 vCPUs (AMD EPYC).", "relaxations with a learned potential, and not DFT (69 atoms): 16 s on one shared H100.", "rev-vdW-DF2 relaxation of a slab, 6 runs (64 to 69 atoms): 78 to 409 s each on 16 vCPUs (AMD EPYC, Intel Xeon).", "rev-vdW-DF2 single point on a slab, with a search for lower electronic states, 4 runs (64 to 69 atoms): 145 to 315 s each on 16 vCPUs (AMD EPYC, Intel Xeon).", "r²SCAN+rVV10 single point on a slab, with a search for lower electronic states, 2 runs (64 to 69 atoms): 550 to 640 s each on 16 vCPUs (AMD EPYC, Intel Xeon).", "optB88-vdW single point on a slab, with a search for lower electronic states, 2 runs (64 to 69 atoms): 158 to 173 s each on 16 vCPUs (AMD EPYC).", "RPBE single point on a slab, with a search for lower electronic states, 2 runs (64 to 69 atoms): 302 to 316 s each on 16 vCPUs (Intel Xeon).", "rev-vdW-DF2 force constants of an adsorbate by finite differences in the DFT code (69 atoms): 550 s on 16 vCPUs (AMD EPYC)."]}